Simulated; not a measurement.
{"formula": "Na3Ba3SbAs2", "space_group": "P-62m", "property": "relaxed structure and formation energy", "method": {"name": "r²SCAN+rVV10", "program": "dft"}, "notes": ["A learned potential took the relaxation's first steps, and DFT finished it. No distortion of lower symmetry was looked for, except any that an order of spins or orbitals brings, so the crystal may be unstable against one.", "The values with spin–orbit coupling rest on a further run, with no atom moved. All the others leave it out.", "The hull is built from a list of measured and predicted phases of these elements, in the same method. Most of those were relaxed by a learned potential and then loosely by DFT, which in a few left the potential's cell as it was.", "Our list of phases has no other structure of this formula, so none was compared.", "The gap in r²SCAN+rVV10 is typically 20 to 30% too narrow, by our tests."], "values": {"formation_energy_eV_per_atom": -1.076, "energy_above_hull_meV_per_atom": 1, "cohesive_energy_eV_per_atom": 3.19, "band_gap_eV": 1.21, "gap_is_direct": true, "least_direct_gap_eV": 1.21, "density_g_per_cm3": 4.44, "volume_Å3_per_atom": 31.26, "magnetic_order": "none", "formation_energy_with_spin_orbit_eV_per_atom": -1.077, "band_gap_with_spin_orbit_eV": 1.17, "least_direct_gap_with_spin_orbit_eV": 1.17, "dimensions_of_bonding": 3, "is_polar": false, "nearest_neighbours_Å": {"Na–As": 3.13, "Na–Sb": 3.17, "Ba–As": 3.44}, "neighbours": {"Na": "2 As at 3.13 Å and 2 Sb at 3.17 Å [NaAs₂Sb₂ tetrahedron, angles 98 to 115°]", "Ba": "4 As at 3.44 Å and 1 Sb at 3.51 Å [BaAs₄, all to one side, with angles of 87, 90 and 161°]", "Sb": "6 Na at 3.17 Å and 3 Ba at 3.51 Å", "As": "3 Na at 3.13 Å and 6 Ba at 3.44 Å [AsNa₃Ba₆ tricapped trigonal prism]"}, "shortest_distances_of_other_pairs_Å": {"Na–Na": 3.51, "Na–Ba": 3.58}, "lowest_mixture_of_other_formulas": [{"formula": "NaBaAs", "space_group": "P-62m", "share_of_atoms": 0.667, "formation_energy_eV_per_atom": -1.082, "structure_is_by_analogy": true}, {"formula": "NaBaSb", "space_group": "P-62m", "share_of_atoms": 0.333, "formation_energy_eV_per_atom": -1.067, "structure_is_by_analogy": true}], "energy_above_that_mixture_meV_per_atom": 1}, "structure": {"cell": {"a": 8.175, "c": 4.862}, "sites": [["Na", "3f", 0.2481, 0, 0], ["Ba", "3g", 0.5704, 0, 0.5], ["Sb", "1b", 0, 0, 0.5], ["As", "2c", "1/3", "2/3", 0]], "relaxed_in": "r²SCAN+rVV10", "before_relaxation": {"source": "a calculated one from the Open Quantum Materials Database", "space_group": "P-62m", "cell": {"a": 8.259, "c": 4.872}, "sites": [["Na", "3f", 0.2484, 0, 0], ["Ba", "3g", 0.5743, 0, 0.5], ["Sb", "1b", 0, 0, 0.5], ["As", "2c", "1/3", "2/3", 0]]}}, "notes_on_the_results": {"notes": ["Through its 4 As, Ba shares edges with 6 Ba, and corners with 8 Ba (Ba–As–Ba 139°). That count leaves out Na and Sb.", "The formation energy is relative to bcc Na, bcc Ba, rhombohedral Sb and grey As.", "No moments survive from a start with parallel spins.", "The band gap is direct, at Γ."], "on_the_method": {"known_error": "On compounds with a large volume per atom in our tests, it missed measured formation enthalpies by 0.06 eV per atom and volumes by 1.7% on average. Its competing phases and elements may have used any of our builds. Put on one zero, their energies agreed within 0.13 meV per atom in nine of ten, but about one magnetic run in fifty ended in another state."}}, "run_times": {"relaxation_and_ground_state": ["The learned potential PET-MAD, first guess at the structure, which DFT may not use (9 atoms): 10 s on 4 vCPUs (AMD EPYC).", "r²SCAN+rVV10 single point, 3 runs (9 atoms): from 10 s (36 k-points) to 16 s (200 k-points) on 4 vCPUs (Intel Xeon), summing to 42 s.", "r²SCAN+rVV10 relaxation (9 atoms, 45 k-points, 5 steps): 16 s on 4 vCPUs (Intel Xeon).", "r²SCAN+rVV10 single point with band energies, 2 runs (9 atoms, 45 k-points): 10 s (bands at 3 k-points) and 22 s (bands at 49 k-points) on 4 vCPUs (Intel Xeon).", "r²SCAN+rVV10+SOC single point with band energies (9 atoms, 36 k-points, bands at 9 k-points): 6 s on 16 vCPUs (AMD EPYC).", "Together these used 8.3 vCPU-minutes."]}}